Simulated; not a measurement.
{"material": "amorphous SiO₂/largely crystalline HfO₂ with an oxide layer of 75% In and 25% La", "family": "dipole layers between amorphous silica and largely crystalline hafnia", "design": {"dopant": "La", "codopant": "In", "share": 75}, "added_cations_1e14_per_cm2": {"In": 5.44, "La": 1.81}, "method": "Learned potentials made this structure. NEP89 quenched the two films, and PET-MAD relaxed them, and then, with every mass set to 25 u, melted the middle of the stack at 5000 K, held it at 3200 K for 4.5 ps, cooled it to 1400 K in 9 ps and then to 100 K, and relaxed it. r²SCAN at 500 eV (PAW, Γ point, dipole correction) then relaxed it for up to 12 steps, towards 0.12 eV/Å. Atoms tagged 0 stayed where the potentials put them, and those tagged 2 moved as one body. The undoped stacks' and crystalline oxides' values were calculated beforehand in the DFT code, with the same PAW files. A threshold shift is the vacuum step of a blank, which is the same stack with a layer of HfO₂, less this stack's.", "check_against_measurements": "This method missed its check: for six elements, differences between mean shifts were 0.32 V off, where 0.25 was allowed and predicting no change gives 0.44. That supports a large change's direction, and not its size. The other quantities are unchecked. No measured shift was compared for In.", "limits": "There is no silicon channel, gate metal or fixed charge, and the layer was put at the interface by hand. The potentials have no explicit long-range electrostatics. PET-MAD's energies favour large dipoles more than r²SCAN's do, so it probably exaggerates differences between layers. The slab's free faces can set its gap. The melt's height is fixed by an assumed volume for each oxide, which the added thickness mostly repeats.", "note": "This is one small glass. Its step scatters from glass to glass by 0.6 to 1.2 V, depending on the layer, so only the mean of many is a prediction. A state's shares are as the DFT code divides it among the atoms, and another division would give other shares.", "zero_of_the_shifts": "The blank only adds HfO₂ to HfO₂, which should shift nothing, yet its vacuum step lies 0.26 ± 0.05 V from that of the stack with no layer, for an unknown cause. So the zero of these shifts is unsure by about that much, and those from the blank were mostly more negative than the measured ones. This layer's mean shift is negative from the blank and positive from the stack with no layer, so the calculation doesn't show which way it moves a threshold.", "threshold_shift_of_all_cells_V": {"mean": -0.252, "standard_error": 0.069, "cells": 127, "mean_from_the_stack_with_no_layer": 0.016}, "r2SCAN": {"vacuum_step_hafnia_less_silica_eV": -0.335, "slab_gap_eV": 2.803, "highest_filled_state_shares": {"Si": 0.0, "O": 0.95, "Hf": 0.05, "In": 0.0, "La": 0.0}, "lowest_empty_state_shares": {"Si": 0.06, "O": 0.54, "Hf": 0.01, "In": 0.38, "La": 0.0}, "threshold_shift_V": -0.626, "largest_force_left_eV_per_angstrom": 0.173, "dopants": {"In": {"effective_coordination_number": 4.36, "oxygen_bond_angstrom": 2.111, "share_of_its_oxygens_on_Si": 0.67, "share_of_its_oxygens_on_Hf": 0.38}, "La": {"effective_coordination_number": 5.59, "oxygen_bond_angstrom": 2.466, "share_of_its_oxygens_on_Si": 0.27, "share_of_its_oxygens_on_Hf": 0.64}}, "Si_O_Si_bridges": 38, "oxygens_on_one_Si": 20, "O_O_bonds": 0}, "structure_from_the_learned_potentials": {"cell_angstrom": [10.5, 10.5, 29.0], "elements": "Si O Si O O Si Si O Si O O O O Si O Si O O O O Si O Si O O Si Si Si O O O O Si O O Si O O O Si O O O Si O Si O O O O O O O Si Si O O O O O O O Si Si Si O Si O O Si O O Hf Hf Hf Hf Hf O O O Hf Hf O Hf Hf O O O O O O Hf O O O O O O Hf Hf O Hf O O O O O O Hf O O O Hf O Hf O Hf Hf O O O O O Hf O Hf O O O O O Hf Hf O Hf Hf O O O O O O O O O In In O La O In O O La In In O In O O O O O O", "tags": "11110010100100000000010111100001010100101010001010110011000111111111001122212222211122112112121211111212111212122212112122121212122112212111212211111111111111111111", "positions_angstrom": [[6.963, 4.738, 9.109], [4.767, 2.387, 13.608], [2.989, 10.101, 12.983], [1.012, 7.086, 13.28], [0.617, 8.298, 5.721], [5.634, 7.336, 8.401], [5.812, 6.31, 16.347], [6.863, 6.361, 8.851], [9.552, 10.22, 11.049], [8.092, 10.269, 7.797], [0.619, 5.64, 5.856], [4.8, 7.988, 9.678], [3.835, 1.949, 5.23], [0.667, 4.243, 6.686], [4.625, 6.351, 7.575], [8.202, 0.136, 6.202], [4.425, 3.103, 7.472], [7.179, 9.641, 5.39], [0.771, 4.534, 8.285], [8.822, 2.155, 8.431], [4.677, 1.736, 8.31], [5.503, 4.331, 9.745], [8.435, 2.931, 7.064], [3.154, 8.916, 11.828], [7.728, 5.177, 13.773], [0.925, 6.563, 14.784], [3.967, 3.865, 10.077], [1.352, 7.004, 6.316], [7.817, 1.752, 6.079], [5.42, 7.312, 5.229], [9.778, 3.491, 6.364], [0.411, 9.609, 10.261], [3.579, 0.453, 5.873], [9.006, 9.06, 16.153], [2.006, 3.444, 6.254], [4.107, 9.258, 10.489], [9.753, 10.49, 5.722], [1.272, 7.04, 7.95], [3.368, 9.911, 16.782], [5.799, 8.831, 5.795], [2.924, 9.855, 9.489], [2.869, 7.014, 5.768], [2.95, 4.999, 9.421], [7.788, 0.97, 8.845], [6.238, 1.427, 8.634], [0.658, 9.84, 6.218], [8.08, 4.274, 10.197], [2.009, 0.063, 5.664], [0.771, 6.2, 10.366], [0.725, 9.852, 7.827], [8.299, 0.468, 10.275], [5.311, 10.22, 10.975], [3.978, 0.544, 7.451], [3.627, 3.347, 6.076], [3.375, 2.542, 12.797], [1.197, 1.476, 9.237], [5.976, 8.555, 7.388], [4.214, 4.76, 5.477], [7.401, 4.099, 7.587], [2.013, 2.781, 13.617], [9.065, 8.844, 11.671], [3.931, 2.265, 9.652], [8.353, 6.426, 14.611], [1.541, 5.791, 9.054], [8.33, 9.361, 14.664], [4.751, 7.483, 16.12], [1.421, 10.382, 9.193], [3.565, 3.708, 11.645], [4.566, 9.791, 5.312], [4.319, 6.324, 5.972], [6.85, 10.042, 14.53], [9.858, 6.179, 15.127], [6.731, 4.531, 22.239], [9.319, 2.778, 23.338], [4.068, 9.78, 23.331], [0.333, 2.839, 19.633], [9.321, 9.778, 23.335], [8.172, 1.032, 23.763], [5.322, 6.279, 21.755], [2.6, 6.28, 21.95], [1.485, 4.531, 22.242], [5.024, 6.295, 19.707], [4.196, 4.559, 19.09], [7.544, 8.154, 18.369], [9.318, 6.277, 23.337], [5.362, 4.534, 23.714], [6.6, 7.81, 20.028], [8.664, 9.666, 19.083], [0.112, 8.033, 23.704], [9.449, 4.344, 19.512], [6.57, 1.22, 20.062], [1.485, 8.031, 22.234], [1.131, 2.865, 17.74], [8.17, 4.531, 23.766], [4.333, 10.036, 13.904], [0.111, 4.526, 23.712], [6.493, 9.726, 17.508], [0.78, 1.186, 15.789], [0.35, 1.728, 13.582], [9.74, 2.504, 16.526], [1.144, 0.995, 20.08], [6.734, 8.026, 22.236], [9.595, 2.841, 14.568], [2.598, 2.783, 21.954], [6.561, 2.868, 18.081], [1.358, 7.91, 15.701], [0.876, 8.063, 20.029], [0.073, 2.773, 21.756], [5.187, 2.802, 19.617], [7.852, 6.277, 21.944], [3.702, 2.36, 16.346], [5.319, 2.789, 21.754], [6.735, 1.031, 22.236], [2.598, 9.782, 21.942], [0.428, 9.701, 15.615], [5.361, 1.032, 23.703], [7.513, 0.901, 18.318], [0.1, 9.845, 19.574], [8.172, 8.024, 23.763], [8.895, 6.636, 18.604], [7.847, 2.783, 21.949], [2.921, 8.035, 23.761], [8.052, 1.432, 16.397], [4.068, 2.782, 23.34], [1.38, 4.521, 20.141], [1.482, 1.031, 22.236], [10.22, 0.982, 11.78], [2.921, 1.029, 23.762], [9.396, 1.702, 18.627], [0.07, 9.782, 21.75], [5.362, 8.031, 23.707], [2.635, 1.218, 17.395], [7.816, 4.73, 18.485], [2.921, 4.534, 23.771], [4.07, 6.281, 23.34], [0.233, 6.136, 19.513], [5.321, 9.777, 21.747], [8.545, 4.101, 16.77], [6.269, 6.277, 17.976], [6.564, 4.582, 20.126], [0.077, 6.276, 21.757], [1.419, 6.272, 17.984], [0.112, 1.026, 23.71], [7.844, 9.778, 21.954], [1.587, 10.158, 13.794], [8.244, 3.825, 12.273], [2.48, 8.086, 17.572], [9.555, 10.316, 14.138], [6.544, 2.998, 15.223], [5.284, 4.869, 15.948], [0.266, 7.695, 11.576], [3.707, 1.668, 18.99], [3.106, 1.026, 12.152], [2.926, 4.518, 16.918], [10.462, 2.733, 10.171], [5.158, 9.502, 15.793], [1.892, 5.38, 15.184], [5.87, 0.647, 12.744], [7.288, 2.153, 13.012], [10.26, 3.501, 11.992], [7.32, 6.685, 15.871], [3.782, 7.54, 19.016], [0.951, 9.774, 17.73], [8.284, 7.897, 13.912]]}, "structure_after_r2SCAN": {"cell_angstrom": [10.5, 10.5, 29.0], "elements": "Si O Si O O Si Si O Si O O O O Si O Si O O O O Si O Si O O Si Si Si O O O O Si O O Si O O O Si O O O Si O Si O O O O O O O Si Si O O O O O O O Si Si Si O Si O O Si O O Hf Hf Hf Hf Hf O O O Hf Hf O Hf Hf O O O O O O Hf O O O O O O Hf Hf O Hf O O O O O O Hf O O O Hf O Hf O Hf Hf O O O O O Hf O Hf O O O O O Hf Hf O Hf Hf O O O O O O O O O In In O La O In O O La In In O In O O O O O O", "tags": "11110010100100000000010111100001010100101010001010110011000111111111001122212222211122112112121211111212111212122212112122121212122112212111212211111111111111111111", "positions_angstrom": [[6.97, 4.74, 9.096], [4.497, 2.395, 13.578], [2.709, 10.215, 12.858], [1.278, 7.062, 13.231], [0.617, 8.298, 5.721], [5.634, 7.336, 8.401], [5.487, 6.6, 16.099], [6.863, 6.361, 8.851], [9.549, 10.24, 11.06], [8.092, 10.269, 7.797], [0.619, 5.64, 5.856], [4.742, 8.009, 9.643], [3.835, 1.949, 5.23], [0.667, 4.243, 6.686], [4.625, 6.351, 7.575], [8.202, 0.136, 6.202], [4.425, 3.103, 7.472], [7.179, 9.641, 5.39], [0.771, 4.534, 8.285], [8.822, 2.155, 8.431], [4.677, 1.736, 8.31], [5.514, 4.336, 9.739], [8.435, 2.931, 7.064], [2.876, 8.985, 11.692], [7.391, 5.589, 13.355], [0.591, 6.779, 14.64], [3.968, 3.885, 10.038], [1.352, 7.004, 6.316], [7.817, 1.752, 6.079], [5.42, 7.312, 5.229], [9.778, 3.491, 6.364], [0.434, 9.774, 10.235], [3.579, 0.453, 5.873], [8.591, 9.341, 15.98], [2.006, 3.444, 6.254], [3.997, 9.282, 10.418], [9.753, 10.49, 5.722], [1.272, 7.04, 7.95], [2.972, 10.21, 16.644], [5.799, 8.831, 5.795], [2.89, 9.921, 9.388], [2.869, 7.014, 5.768], [2.978, 5.0, 9.33], [7.788, 0.97, 8.845], [6.238, 1.427, 8.634], [0.658, 9.84, 6.218], [8.123, 4.281, 10.125], [2.009, 0.063, 5.664], [0.874, 6.278, 10.373], [0.725, 9.852, 7.827], [8.22, 0.331, 10.252], [5.155, 10.239, 10.968], [3.978, 0.544, 7.451], [3.627, 3.347, 6.076], [3.156, 2.621, 12.708], [1.178, 1.605, 9.121], [5.976, 8.555, 7.388], [4.214, 4.76, 5.477], [7.401, 4.099, 7.587], [1.819, 2.928, 13.523], [9.356, 8.851, 11.795], [3.952, 2.271, 9.656], [7.892, 6.876, 14.199], [1.559, 5.803, 9.047], [7.904, 9.764, 14.533], [4.424, 7.77, 15.886], [1.401, 10.512, 9.139], [3.481, 3.774, 11.582], [4.566, 9.791, 5.312], [4.319, 6.324, 5.972], [6.488, 10.585, 14.5], [9.456, 6.791, 14.531], [6.364, 4.894, 22.034], [8.951, 3.14, 23.132], [3.701, 10.143, 23.125], [-0.016, 3.191, 19.449], [8.953, 10.14, 23.13], [7.804, 1.394, 23.558], [4.954, 6.641, 21.549], [2.233, 6.643, 21.745], [1.117, 4.894, 22.036], [4.72, 6.65, 19.498], [3.876, 4.914, 18.904], [7.208, 8.503, 18.161], [8.95, 6.639, 23.132], [4.995, 4.896, 23.509], [6.272, 8.147, 19.817], [8.296, 10.01, 18.897], [-0.256, 8.396, 23.498], [9.094, 4.679, 19.29], [6.247, 1.596, 19.858], [1.117, 8.394, 22.029], [0.801, 3.163, 17.553], [7.803, 4.894, 23.56], [4.04, 10.109, 13.748], [-0.256, 4.889, 23.506], [6.143, 10.081, 17.336], [0.428, 1.437, 15.584], [0.098, 1.979, 13.442], [9.462, 2.856, 16.325], [0.815, 1.344, 19.874], [6.366, 8.388, 22.03], [9.283, 3.15, 14.337], [2.23, 3.146, 21.749], [6.24, 3.218, 17.858], [0.964, 8.138, 15.574], [0.511, 8.434, 19.818], [-0.294, 3.136, 21.55], [4.872, 3.162, 19.418], [7.485, 6.639, 21.738], [3.307, 2.651, 16.163], [4.951, 3.152, 21.549], [6.367, 1.393, 22.031], [2.23, 10.144, 21.737], [0.046, 9.937, 15.452], [4.993, 1.395, 23.497], [7.193, 1.252, 18.126], [-0.282, 10.224, 19.397], [7.804, 8.386, 23.558], [8.555, 6.98, 18.376], [7.48, 3.145, 21.744], [2.554, 8.397, 23.556], [7.78, 1.782, 16.222], [3.701, 3.145, 23.135], [1.015, 4.869, 19.941], [1.115, 1.393, 22.031], [10.085, 1.151, 11.64], [2.554, 1.392, 23.556], [9.084, 2.007, 18.447], [-0.297, 10.144, 21.545], [4.994, 8.394, 23.502], [2.279, 1.535, 17.249], [7.48, 5.072, 18.241], [2.553, 4.897, 23.566], [3.702, 6.644, 23.134], [-0.146, 6.486, 19.334], [4.953, 10.139, 21.542], [8.266, 4.436, 16.546], [5.945, 6.613, 17.73], [6.246, 4.941, 19.905], [-0.29, 6.639, 21.552], [1.093, 6.604, 17.862], [-0.256, 1.388, 23.504], [7.477, 10.141, 21.748], [1.276, 10.269, 13.616], [8.213, 4.045, 12.25], [2.067, 8.432, 17.481], [9.185, 10.63, 13.989], [6.268, 3.266, 15.029], [4.936, 5.149, 15.741], [0.721, 7.918, 11.552], [3.386, 2.041, 18.805], [2.845, 1.132, 12.016], [2.607, 4.825, 16.787], [10.407, 2.847, 10.091], [4.772, 9.815, 15.686], [1.099, 5.426, 15.296], [5.65, 0.849, 12.63], [6.976, 2.482, 12.787], [10.211, 3.636, 11.912], [6.991, 6.889, 15.577], [3.476, 7.887, 18.811], [0.53, 10.079, 17.54], [7.564, 8.399, 13.686]]}, "run_times": ["melt and quench of 2 cells with the learned potential PET-MAD, 64 runs (164 atoms): 2,007 to 5,425 s each on 4 vCPUs (AMD EPYC, Intel Xeon).", "r²SCAN relaxation, 127 runs (164 atoms): 134 to 1,088 s each on 16 vCPUs (AMD EPYC, Intel Xeon).", "HSE06 single point, 4 runs (164 atoms): 428 to 749 s each on 16 vCPUs (AMD EPYC)."]}